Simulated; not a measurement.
{"formula": "Rb2AgEuCl6", "space_group": "Fm-3m", "property": "magnetic ground state among collinear orders", "method": {"name": "r²SCAN+rVV10", "program": "dft", "known_error": "On compounds whose moments are Eu's in our tests, it told rightly whether a magnet has a net moment or is an antiferromagnet in 40 of 65, gave a net moment to 25 of the 51 antiferromagnets, and gave moments to all 6 that have no magnetic order. Its competing phases and elements may have used any of our builds. Put on one zero, their energies agreed within 0.13 meV per atom in nine of ten, but about one magnetic run in fifty ended in another state."}, "notes": ["The moments are spins alone, and a site's is that within a sphere whose radius is about 0.4 of its atom's shortest bond.", "The polarisation is averaged over about 0.1 eV.", "r²SCAN can make the volume of a compound of divalent Eu 5% too small. It also binds trivalent Eu too weakly, by about 0.6 eV for each Eu atom beyond its usual error, in our test against measurement."], "caution": "Some of these results are doubtful; see the notes after them.", "values": {"magnetic_order": "ferromagnetic", "kind_of_order_is_decided_in_this_method": false, "net_moment_μB_per_formula_unit": 6.0, "magnetisation_T": 0.23, "site_moments_μB": {"Ag": -0.14, "Eu": 6.27, "Cl": -0.04}, "spin_polarisation_at_fermi_level_percent": 100, "whole_band_gap_of_the_insulating_spin_eV": 4.39, "list_of_orders_from_another_structure_or_filling": [{"order": "parallel spins", "energy_meV_per_magnetic_atom": 0}, {"order": "spins opposed in 1/3 of the Eu–Eu pairs at 7.47 Å", "energy_meV_per_magnetic_atom": 3.9}, {"order": "spins opposed in all of the Eu–Eu pairs at 7.47 Å", "energy_meV_per_magnetic_atom": 4.0}]}, "structure": {"cell": {"a": 10.615}, "sites": [["Rb", "8c", 0.25, 0.25, 0.25], ["Ag", "4a", 0, 0, 0], ["Eu", "4b", 0.5, 0.5, 0.5], ["Cl", "24e", 0.2478, 0, 0]], "relaxed_in": "r²SCAN+rVV10", "starting_structure": "a calculated one from the Materials Project"}, "ground_state": {"method": "r²SCAN+rVV10", "program": "dft", "energy_above_hull_meV_per_atom": 33}, "notes_on_the_results": {"notes": ["By their coarse meshes of k-points, the list's energies can be several meV off.", "The runs in the list of orders had another structure, spin state or filling of the orbitals than the ground state, so their energies don't measure the coupling of its spins.", "Its Eu has a moment of about 6 μB, which marks it as trivalent, or nearly so. The real trivalent ion has no moment in its ground state, since its orbital moment, which is left out here, cancels its spin. r²SCAN+rVV10 also puts its one empty majority-spin 4f level at or just above the Fermi level, which closes any real gap or makes it far too narrow.", "The magnetic order is undecided, since the lowest states are too close to rank with confidence. One of them has opposed spins and no net moment, and the values are for another.", "This is the lowest state found from ten collinear starts. The list's distances and energies, per Eu, are from rougher runs with fewer k-points, on one structure close to the final one. With the two compared states relaxed and with the full k-points, the best other state lies 3.6 meV per Eu higher.", "Parallel spins gain 61 meV per Eu on leaving the crystal's symmetry, under which the electrons share a degenerate level's orbitals equally. That comes from filling some of those orbitals rather than others, together with the distortion, and mostly from the filling if the atoms hardly move.", "A distortion to a lower symmetry strains the crystal by up to 0.8% and shifts atoms by up to 0.05 Å, which is averaged out in the structure that is given.", "It is a half-metal, with its gap in the minority spin. r²SCAN puts europium's filled 4f states too high, which often closes a gap, and then makes its magnetic order and spin polarisation unreliable. In that functional the crystal's electrons nearly fill whole bands, so the real one may well be a semiconductor.", "r²SCAN+rVV10 can choose the wrong magnetic order in a metal."]}}